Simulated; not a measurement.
{"formula": "K3NbO3S", "space_group": "P2_1/m", "property": "refractive index and optical absorption", "method": {"name": "r²SCAN by independent particles, moved to HSE06's gap, without excitons, local fields, phonons or spin–orbit coupling", "program": "dft", "known_error": "In our tests on 54 crystals with direct gaps over 1.2 eV, it missed the refractive index measured below the gap by 3% on average, while Abbe numbers were about a quarter too high, and absorption near the edge was often only half the measured."}, "notes": ["The onsets share the error of HSE06's gap. In our tests on 35 oxides of early transition metals to which it gave over 4 eV, HSE06's gap was always wider than the measured one, mostly an edge of absorption, by 1.0 eV on average.", "The remaining notes are on the crystal's structure and ground state.", "In a wide-gap oxide of Ti, V, Nb, Ta, Mo or W, the gap in r²SCAN is typically 0 to 15% below the measured edge of absorption, by our tests."], "values": {"refractive_index_at_long_wavelengths": 1.78, "electronic_permittivity": 3.16, "refractive_index_at_589_nm": 1.82, "refractive_index_at_589_nm_by_polarisation": {"along b": 1.79, "at 45° from c": 1.79, "at 31° from a": 1.88}, "birefringence_at_long_wavelengths": 0.073, "birefringence_at_589_nm": 0.093, "abbe_number": 26, "onset_of_direct_absorption_at_1_per_μm_eV": 4.89, "onset_above_band_gap_eV": 0.27, "onset_of_direct_absorption_at_10_per_μm_eV": 5.19, "direct_absorption_at_589_nm_per_μm": 0, "efficiency_of_an_ideal_solar_cell_0.5_μm_thick_by_direct_absorption_percent": 0.0}, "structure": {"cell": {"a": 6.815, "b": 6.115, "c": 8.883, "beta": 103.95}, "sites": [["K", "2e", 0.191, 0.25, 0.033], ["K", "2e", 0.2548, 0.25, 0.4955], ["K", "2e", 0.7322, 0.25, 0.2185], ["Nb", "2e", 0.7887, 0.25, 0.7096], ["O", "2e", 0.6748, 0.25, 0.5011], ["O", "4f", 0.0526, 0.5081, 0.2369], ["S", "2e", 0.5334, 0.25, 0.8483]], "relaxed_in": "r²SCAN", "starting_structure": "a calculated one from the Open Quantum Materials Database"}, "ground_state": {"method": "r²SCAN", "program": "dft", "energy_above_hull_meV_per_atom": 20, "magnetic_order": "none"}, "notes_on_the_results": {"notes": ["Every transition is moved up by 0.60 eV, which makes the least direct gap 4.67 eV, as in HSE06. The band gap in HSE06 is 4.62 eV, and without phonons nothing is absorbed between the two.", "The transition across r²SCAN's least direct gap, at Γ, is weak: its Kane energy 2|p|²/m is 0.56 eV, as a mean over polarisations. The first transition at that point whose mean Kane energy is 1 eV or more lies 0.66 eV higher.", "Some polarisation reaches 1 per μm at 4.69 eV, and at 5.11 eV all of them do, a spread of 0.42 eV. The first polarisation lies along b and the last nearly perpendicular to the ab plane, 90° apart.", "Up to 12 eV, the mean ε₂, smoothed by 0.1 eV, has 5 peaks, of which the lowest in energy and the most prominent are 3.9 at 5.4 eV, 3.1 at 6.5 eV, 5.0 at 7.2 eV and 4.7 at 7.9 eV."]}, "run_times": {"this_property": ["HSE06 single point with band energies (16 atoms, 18 k-points, bands at 6 k-points): 17 s on 16 vCPUs (AMD EPYC).", "r²SCAN single point with independent-particle optics (16 atoms, 48 k-points, 142 bands, k·p interpolation between the k-points): 91 s on 4 vCPUs (Intel Xeon).", "r²SCAN single point with independent-particle optics (16 atoms, 48 k-points, 1 k-point for the optics, 45 empty bands): 25 s on 4 vCPUs (AMD EPYC).", "Together these used 12 vCPU-minutes."]}}